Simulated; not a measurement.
{"formula": "YSc2CBi", "space_group": "P4/mmm", "property": "Bader charges", "method": {"name": "r²SCAN, with Bader's analysis of the density", "program": "our DFT code", "known_error": "In our tests on over 100 crystals, our DFT code's and VASP's mean charges of an element differed by 0.01 e in the median, and by about 0.3 e at most, in perchlorates, where our DFT code's match a calculation with all the electrons."}, "notes": ["A Bader charge is not an oxidation state: in a salt it's usually smaller, and in an alloy it also counts how the atoms share the space.", "Our own script averages the atoms' charges, and gives any maximum of the density on a bond between two like atoms of a non-metal or metalloid to those atoms.", "Electrons between the atoms, as in an electride, count as an atom's unless the density has a maximum there.", "The values leave out spin–orbit coupling."], "values": {"mean_charges_e": {"Y": 1.54, "Sc": 1.46, "C": -2.43, "Bi": -2.03}, "mean_basin_volumes_Å3": {"Y": 16.0, "Sc": 12.7, "C": 19.1, "Bi": 42.6}}, "structure": {"cell": {"a": 4.592, "c": 4.896}, "sites": [["Y", "1a", 0, 0, 0], ["Sc", "2e", 0, 0.5, 0.5], ["C", "1b", 0, 0, 0.5], ["Bi", "1c", 0.5, 0.5, 0]], "relaxed_in": "r²SCAN", "starting_structure": "a calculated one from the Alexandria database"}, "ground_state": {"method": "r²SCAN", "program": "our DFT code", "energy_above_hull_meV_per_atom": 100, "magnetic_order": "none"}, "run_times": {"this_property": ["Our DFT code, r²SCAN single point with Bader charges (5 atoms, 810 k-points): 13 s on 4 vCPUs (AMD EPYC)."]}}